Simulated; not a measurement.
{"formula": "SrPdAgSn2", "space_group": "I-4m2", "property": "electric field gradients and quadrupole couplings", "method": {"name": "r²SCAN", "program": "our DFT code", "known_error": "In our tests on 74 crystals, 83 quadrupole couplings of various elements lay typically 10% from the measured ones, and within 25% four times in five, though small ones can be far off."}, "notes": ["The gradients are for atoms at rest. Vzz is the tensor's principal value of largest size. A coupling is the size of eQVzz/h, for the isotope's tabulated quadrupole moment Q (Stone, IAEA, INDC(NDS)-0833, 2021).", "Spin–orbit coupling is left out, which can move the gradients at and beside Sn. In our tests it moved some heavy elements' by next to nothing, and Bi's in Bi₂Se₃ by over half.", "The gradient at Pd is what is left of large parts that cancel. In our repeats of gradients over 0.3 × 10²¹ V/m² that passed our other checks, our DFT code's and VASP's sizes differed by over a quarter at 3 of 36 sites of Pd and 12 of 55 of Pt."], "caution": "Some of these results are doubtful; see the notes after them.", "structure": {"cell": {"a": 4.732, "c": 11.027}, "sites": [["Sr", "2a", 0, 0, 0], ["Pd", "2c", 0, 0.5, 0.25], ["Ag", "2d", 0, 0.5, 0.75], ["Sn", "4e", 0, 0, 0.3697]], "relaxed_in": "r²SCAN", "starting_structure": "a calculated one from the Alexandria database"}, "values": {"sites": {"Sr": {"Vzz_1e21_V_per_m2": -0.37, "asymmetry": 0.0, "isotope": "87Sr", "quadrupole_coupling_size_MHz": 2.74, "highest_NQR_line_MHz": 0.456}, "Pd": {"Vzz_1e21_V_per_m2": 0.96, "asymmetry": 0.0, "Vzz_axis": "along c", "isotope": "105Pd", "quadrupole_coupling_size_MHz": 15.4, "highest_NQR_line_MHz": 4.61}, "Ag": {"Vzz_1e21_V_per_m2": 1.23, "asymmetry": 0.0}, "Sn": {"Vzz_1e21_V_per_m2": 9.52, "asymmetry": 0.12}}}, "ground_state": {"method": "r²SCAN", "program": "our DFT code", "energy_above_hull_meV_per_atom": 44, "magnetic_order": "none"}, "notes_on_the_results": {"notes": ["By Löwdin's projections, Pd's d orbitals hold 9.40 electrons, and dxy + dx²−y² − (dxz + dyz)/2 − dz² is −0.01, with z along the axis of Vzz. These counts move charge from anions to cations, so they compare only between sites with like neighbours, and to about 0.03 electron. A positive imbalance makes Vzz more positive, but uneven p orbitals, which aren't counted, often outweigh it.", "At Sr, Ag and Sn, a coarser mesh of k-points may change the gradient by up to a quarter, or by 0.04 × 10²¹ V/m² where it is small."]}, "run_times": {"this_property": ["Our DFT code, r²SCAN single point with electric field gradients, 2 runs (5 atoms): 24 s (1,600 k-points) and 41 s (3,200 k-points) on 4 vCPUs (AMD EPYC).", "Our DFT code, r²SCAN single point (5 atoms, 864 k-points): 18 s on 4 vCPUs (AMD EPYC).", "Together these used 5.5 vCPU-minutes."]}}